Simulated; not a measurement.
{"formula": "La4O4ICl3", "space_group": "P4mm", "property": "effective masses", "method": {"name": "r²SCAN+rVV10 without spin–orbit coupling or phonons, as the bare bands' conductivity masses, averaged over each edge's carriers at 300 K", "program": "The DFT code and BoltzTraP2 26.3.1", "known_error": "In our tests against HSE06 with spin–orbit coupling, r²SCAN's mean masses were 8% off for the electrons of 12 semiconductors and 13% off for the holes of nine, which were mostly too light."}, "notes": ["A carrier's mass is the harmonic mean over directions.", "The distance to the next band is the least at one k-point, among the states within 0.1 eV of the edge.", "Spin–orbit coupling on its heavy atoms can change the masses markedly.", "Values are capped at 50 mₑ. A heavier mass is only rough, and the interpolation's noise can make it far too light.", "The remaining notes are on the crystal's structure and ground state.", "The gap in r²SCAN+rVV10 is typically 20 to 30% too narrow, by our tests.", "With spin–orbit coupling a gap in r²SCAN+rVV10 is usually too narrow, so it needn't be nearer the real one than the gap without."], "caution": "The crystal's structure or ground state is in some doubt; see the notes after the results.", "values": {"electron_mass_mₑ": 0.96, "electron_masses_by_direction_mₑ": {"in the ab plane": 0.66, "along c": 9.1}, "electron_density_of_states_mass_mₑ": 1.1, "effective_density_of_conduction_states_at_300_K_per_cm3": 2.9e+19, "conduction_bottom_at": "Γ", "distance_to_the_next_conduction_band_eV": 0.33, "hole_mass_mₑ": 1.4, "hole_masses_by_direction_mₑ": {"in the ab plane": 0.94, "along c": "over 50"}, "hole_density_of_states_mass_mₑ": 3.9, "effective_density_of_valence_states_at_300_K_per_cm3": 1.9e+20, "valence_top_at": "Γ", "distance_to_the_next_valence_band_eV": 0.0}, "structure": {"cell": {"a": 4.109, "c": 14.913}, "sites": [["La", "1a", 0, 0, 0], ["La", "1a", 0, 0, 0.4616], ["La", "1b", 0.5, 0.5, 0.162], ["La", "1b", 0.5, 0.5, 0.6236], ["O", "2c", 0.5, 0, 0.0826], ["O", "2c", 0.5, 0, 0.5443], ["I", "1a", 0, 0, 0.7499], ["Cl", "1a", 0, 0, 0.2542], ["Cl", "1b", 0.5, 0.5, 0.3753], ["Cl", "1b", 0.5, 0.5, 0.9127]], "relaxed_in": "r²SCAN+rVV10", "starting_structure": "a calculated one, made by putting other elements into a structure from the Materials Project or the Crystallography Open Database and relaxing it with the learned potential PET-OMat"}, "ground_state": {"method": "r²SCAN+rVV10", "program": "dft", "energy_above_hull_meV_per_atom": 12, "magnetic_order": "none"}, "notes_on_the_results": {"notes": ["Holes, whose edge lies at Γ: 0.94 mₑ in the ab plane and 370 along c, with a harmonic mean of 1.40. Their density-of-states mass, with all bands and valleys, is 3.87 mₑ. Two bands meet at the edge, to within 5 meV.", "The remaining notes are on the crystal's structure and ground state.", "The crystal's strongest bonds, judged by their lengths, formed layers before its relaxation, and now form a three-dimensional network."]}, "run_times": {"this_property": ["r²SCAN+rVV10 single point with band energies, 2 runs (12 atoms, 32 k-points): 15 s (bands at 1 k-point) and 20 s (bands at 30 k-points) on 4 vCPUs (Intel Xeon).", "r²SCAN+rVV10 single point with band energies, 5 runs (12 atoms, 32 k-points): from 10 s (bands at 249 k-points) to 37 s (bands at 320 k-points) on 16 vCPUs, summing to 2.0 min.", "BoltzTraP2, band interpolation and Boltzmann transport (12 atoms, 5 bands, 531 irreducible k-points): 13 s on 4 vCPUs (Intel Xeon).", "Together these used 35 vCPU-minutes."]}}